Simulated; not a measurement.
{"material": "ZrSSe (S–Zr–Se from the bottom) on GaSe, antiparallel", "series": ["One layer on GaSe, antiparallel, on a common lattice: the upper layer changes", "ZrSSe (S–Zr–Se from the bottom) on one layer, antiparallel, on a common lattice: the lower layer changes"], "method": "Plane-wave PAW DFT in VASP, with static nuclei and a dipole correction, for a free-standing stack. It's relaxed in r²SCAN+rVV10 at 480 eV and 12×12 k-points, and again in each of rev-vdW-DF2, optB86b-vdW and LDA, on that method's own lattice. The layers are strained to one lattice, at which their tensions cancel, so there is no moiré. HSE06-D3(BJ) gives single points on the r²SCAN+rVV10 structures, at 350 eV and 9×9 k-points. Levels are generalised Kohn–Sham ones, on the mesh and the lines of symmetry, or for HSE06 on its mesh and at the main method's edges and valleys. Spin–orbit coupling is left out unless it's named, and starts with spin were tried in r²SCAN+rVV10. Each layer's type of structure is assumed, and it may never have been made in that form. The whole upper layer is shifted along the cell's long diagonal, and at each shift only its mean place in the plane is held. Each stacking keeps its symmetry, which in the hollows is threefold. Barriers and stresses are read from a Fourier series through those energies and slopes. Real bilayers switch by moving their walls, so the barrier gives no coercive field. The FFT grids are set by hand, so that compared runs share them, and VASP warns wherever one is under its accurate size.", "definitions": "In the eclipsed stacking the facing anions lie over each other, and the hollow ones are a third and two thirds of the cell's long diagonal from it. A stacking's letters are its planes' sites from the bottom, with capitals for the anions and a space between layers. Two layers are parallel if the sites run the same way from the first plane of each to its second. The binding energy is against the layers alone on the same lattice, per area of one interface, and a spacing is between the facing planes of atoms. The potential's step is the electrostatic potential in the vacuum above less that below, and so is positive where the dipole points up. An electron's vacuum level is that much higher below than above. The polarisation is the dipole per area, which is ε₀ times the step. The moved electrons are those that cross the middle of a gap as the layers are put together.", "known_errors": ["Against measurements, r²SCAN+rVV10's mean absolute error, as a share of their mean, is 16% for the steps of BN's and four dichalcogenides' parallel stacks of 2 to 6 layers (chiefly Wang et al., arXiv:2108.07659, and Cao et al., arXiv:2407.20303; 14 values, mostly too low; 18% in changes between like cases, with 13 of 16 the right way; mark met); 2.8% for a BN bilayer's steps up to 1.7 GPa (arXiv:2609.30491; 5 values, mostly too high; 13% in changes between like cases, with 10 of 10 the right way; mark met); 6% for the splittings at K between the layers of WSe₂ (2 values; 36% in changes between like cases, with 1 of 1 the right way; mark met); 7% for bilayers' shear modes (10 values, mostly too low; 29% in changes between like cases, with 4 of 4 the right way; mark met); 6% for their breathing modes (7 values, mostly too low; 48% in changes between like cases, with 5 of 5 the right way; mark met); 51% for a shear wall's width in WS₂ (Weston et al., arXiv:1911.12664, who don't define it; 1 value, too high; mark missed); 0.3% for hexagonal layers' lattice constants, against their bulk crystals' (11 values, mostly too high; 2.2% in changes between like cases, with 53 of 53 the right way; mark met); 1.6% for the distances between layers' middles, against their bulk crystals' (13 values, mostly too high; 3.4% in changes between like cases, with 67 of 67 the right way; mark met). The marks are our own, and were set beforehand.", "Barriers and binding energies weren't checked against measurements. In an early sample of these bilayers, the bridge's energy differs from the RPA's by 6% (40 cases, and 30% at worst) in r²SCAN+rVV10, and by 77% (40 cases, mostly above, and 124% at worst) in HSE06-D3(BJ). Neither the RPA nor HSE06-D3(BJ) has its own spacings, on which that energy depends steeply.", "The LDA has no long-range dispersion. Its binding energies in an early sample of bilayers differ from r²SCAN+rVV10's by 34% (144 cases, mostly below, and 50% at worst).", "In an early sample, Quantum ESPRESSO differs from VASP by 7% (47 cases, mostly below, and at worst −9.9 against +1.9 mV) in the step, and 11% (56 cases, mostly below, and 18% at worst) in the bridge's energy. Each such percentage is the sum of the differences' sizes over the sum of the values'. A later case can differ by more than the sample's worst.", "A Janus layer's own step differs between the codes through Quantum ESPRESSO's potentials, which were made for PBE. In one MoSSe layer its step is 11% under VASP's with PseudoDojo's and 5% over with SG15's, while harder potentials move VASP's by under 2%.", "Band edges and gaps weren't checked against measurements. These methods' gaps, HSE06's included, are usually under a free layer's quasiparticle gap."], "layers_from_the_bottom": [{"layer": "GaSe", "structure": "of GaSe's type", "r²SCAN+rVV10": {"own_lattice_constant_A": 3.751, "strain_percent": -0.22, "size_of_its_own_step_V": 0.0}}, {"layer": "ZrSSe (S–Zr–Se from the bottom)", "structure": "octahedral (T)", "r²SCAN+rVV10": {"own_lattice_constant_A": 3.733, "strain_percent": 0.25, "size_of_its_own_step_V": 0.076}}], "symmetry": "The two hollow stackings aren't related by symmetry, so they can differ in energy, and their dipoles needn't be opposite.", "lattice_constant_A": {"r²SCAN+rVV10": 3.742, "rev-vdW-DF2": 3.748, "optB86b-vdW": 3.741, "LDA": 3.683}, "binding_energy_in_the_lower_hollow_meV_per_A2": {"r²SCAN+rVV10": 16.11, "LDA": 11.26}, "stackings": {"first hollow": {"sites": "AbbA BaC", "spacing_A": {"r²SCAN+rVV10": 3.216, "rev-vdW-DF2": 3.138, "optB86b-vdW": 3.135, "LDA": 3.023}, "potential's_step_mV": {"r²SCAN+rVV10": -121.6, "rev-vdW-DF2": -118.5, "optB86b-vdW": -109.2, "LDA": -160.9, "HSE06-D3(BJ)": -88.1}, "upward_force_left_on_the_upper_layer_eV_per_A_per_cell": {"HSE06-D3(BJ)": -0.098}, "electrons_moved_up_1e12_per_cm2": {"r²SCAN+rVV10": [1.41]}, "shear_mode_of_rigid_layers_per_cm": {"r²SCAN+rVV10": 12.3, "rev-vdW-DF2": 12.0, "optB86b-vdW": 12.2, "LDA": 11.5}, "breathing_mode_of_rigid_layers_per_cm": {"r²SCAN+rVV10": 28.8, "rev-vdW-DF2": 29.5, "optB86b-vdW": 29.7, "LDA": 30.0}, "gap_eV": {"r²SCAN+rVV10": 0.889, "rev-vdW-DF2": 0.687, "rev-vdW-DF2 with spin–orbit coupling": 0.625, "optB86b-vdW": 0.685, "LDA": 0.551, "HSE06": 1.304}, "valence_and_conduction_edges_against_the_vacuum_above_eV": {"r²SCAN+rVV10": [-6.1, -5.211], "rev-vdW-DF2": [-6.052, -5.365], "rev-vdW-DF2 with spin–orbit coupling": [-5.985, -5.36], "optB86b-vdW": [-6.012, -5.326], "LDA": [-6.016, -5.465], "HSE06": [-6.327, -5.023]}, "their_places": {"r²SCAN+rVV10": ["0.18 of the way from Γ to K, with 89% and 11% on the layers from the bottom", "M, with 1% and 99% on the layers from the bottom"], "rev-vdW-DF2 with spin–orbit coupling": ["Γ, with 2% and 98% on the layers from the bottom", "M, with 2% and 98% on the layers from the bottom"], "HSE06": ["0.18 of the way from Γ to K, with 89% and 11% on the layers from the bottom", "M, with 1% and 99% on the layers from the bottom"]}}, "second hollow": {"sites": "AbbA CbA", "energy_over_the_first_hollow_meV_per_cell": {"r²SCAN+rVV10": -11.69, "optB86b-vdW": -16.36, "LDA": -22.74, "HSE06-D3(BJ)": -20.0}, "spacing_A": {"r²SCAN+rVV10": 3.124, "rev-vdW-DF2": 3.039, "optB86b-vdW": 3.044, "LDA": 2.886}, "potential's_step_mV": {"r²SCAN+rVV10": -106.4, "rev-vdW-DF2": -95.2, "optB86b-vdW": -91.3, "LDA": -139.9, "HSE06-D3(BJ)": -65.5}, "upward_force_left_on_the_upper_layer_eV_per_A_per_cell": {"HSE06-D3(BJ)": -0.101}, "electrons_moved_up_1e12_per_cm2": {"r²SCAN+rVV10": [0.99]}, "shear_mode_of_rigid_layers_per_cm": {"r²SCAN+rVV10": 15.7, "rev-vdW-DF2": 16.1, "optB86b-vdW": 16.1, "LDA": 17.6}, "breathing_mode_of_rigid_layers_per_cm": {"r²SCAN+rVV10": 29.5, "rev-vdW-DF2": 30.4, "optB86b-vdW": 30.3, "LDA": 32.9}, "gap_eV": {"r²SCAN+rVV10": 0.85, "rev-vdW-DF2": 0.638, "rev-vdW-DF2 with spin–orbit coupling": 0.601, "optB86b-vdW": 0.643, "LDA": 0.519, "HSE06": 1.257}, "valence_and_conduction_edges_against_the_vacuum_above_eV": {"r²SCAN+rVV10": [-6.07, -5.22], "rev-vdW-DF2": [-6.015, -5.378], "rev-vdW-DF2 with spin–orbit coupling": [-5.974, -5.373], "optB86b-vdW": [-5.981, -5.338], "LDA": [-6.005, -5.486], "HSE06": [-6.289, -5.031]}, "their_places": {"r²SCAN+rVV10": ["0.18 of the way from Γ to K, with 88% and 12% on the layers from the bottom", "M, with 1% and 99% on the layers from the bottom"], "rev-vdW-DF2 with spin–orbit coupling": ["0.14 of the way from Γ to K, with 83% and 17% on the layers from the bottom", "M, with 2% and 98% on the layers from the bottom"], "HSE06": ["0.18 of the way from Γ to K, with 88% and 12% on the layers from the bottom", "M, with 1% and 99% on the layers from the bottom"]}}, "bridge": {"sites": "midway between the hollows", "energy_over_the_first_hollow_meV_per_cell": {"r²SCAN+rVV10": 7.84, "LDA": 2.69, "HSE06-D3(BJ)": 11.33}, "spacing_A": {"r²SCAN+rVV10": 3.268, "LDA": 3.063}, "potential's_step_mV": {"r²SCAN+rVV10": -127.8, "LDA": -178.5, "HSE06-D3(BJ)": -88.7}, "upward_force_left_on_the_upper_layer_eV_per_A_per_cell": {"HSE06-D3(BJ)": -0.095}}, "eclipsed": {"sites": "AbbA AcB", "energy_over_the_first_hollow_meV_per_cell": {"r²SCAN+rVV10": 61.04, "optB86b-vdW": 59.39, "LDA": 45.26, "HSE06-D3(BJ)": 96.42}, "spacing_A": {"r²SCAN+rVV10": 3.744, "rev-vdW-DF2": 3.632, "optB86b-vdW": 3.628, "LDA": 3.538}, "potential's_step_mV": {"r²SCAN+rVV10": -184.4, "rev-vdW-DF2": -203.3, "optB86b-vdW": -195.4, "LDA": -280.0, "HSE06-D3(BJ)": -139.3}, "upward_force_left_on_the_upper_layer_eV_per_A_per_cell": {"HSE06-D3(BJ)": -0.086}}}, "sliding_between_the_hollows": {"change_in_the_step_from_the_first_to_the_second_mV": {"r²SCAN+rVV10": 15.2, "rev-vdW-DF2": 23.3, "optB86b-vdW": 17.9, "LDA": 21.0, "HSE06-D3(BJ)": 22.6}, "half_the_change_in_polarisation_pC_per_m": {"r²SCAN+rVV10": 0.067, "rev-vdW-DF2": 0.103, "optB86b-vdW": 0.079, "LDA": 0.093, "HSE06-D3(BJ)": 0.1}, "methods_agree_on_that_change's_sign": "yes", "methods_agree_on_the_lower_hollow": "yes", "barrier_from_the_lower_hollow_meV_per_cell": {"r²SCAN+rVV10": 20.05, "LDA": 27.42}, "barrier_from_the_lower_hollow_meV_per_A2": {"r²SCAN+rVV10": 1.653, "LDA": 2.334}, "barrier_from_the_higher_hollow_meV_per_cell": {"r²SCAN+rVV10": 8.36, "LDA": 4.68}, "largest_shear_stress_out_of_the_lower_hollow_MPa": {"r²SCAN+rVV10": 343.0, "optB86b-vdW": 387.0, "LDA": 458.0}}, "r²SCAN+rVV10_along_the_long_diagonal": {"shift_from_the_eclipsed_stacking_A": [0.0, 1.08, 2.161, 2.701, 3.241, 3.781, 4.321, 5.402], "energy_meV_per_cell": [61.04, 35.99, 0.0, 5.52, 7.84, -1.74, -11.69, 34.42], "spacing_A": [3.744, 3.502, 3.216, 3.256, 3.268, 3.194, 3.124, 3.481], "potential's_step_mV": [-184.4, -161.7, -121.6, -125.5, -127.8, -119.3, -106.4, -165.8]}, "r²SCAN+rVV10_structure_in_the_second_hollow": {"cell_A": [[3.2411, -1.8713, 0.0], [3.2411, 1.8713, 0.0], [0.0, 0.0, 25.0]], "fractional_positions": {"Se": "0.0000 0.0000 0.2827; 0.0000 0.0000 0.4733; 0.0000 0.0000 0.7183", "Ga": "0.3333 0.3333 0.3294; 0.3333 0.3333 0.4267", "S": "0.6667 0.6667 0.5983", "Zr": "0.3333 0.3333 0.6537"}}, "run_times": ["r²SCAN+rVV10 relaxation in VASP, 10 runs (3 to 4 atoms): 57 to 407 s each on 8 vCPUs (AMD EPYC, Intel Xeon).", "r²SCAN+rVV10 relaxation in VASP, 10 runs (4 to 7 atoms): 359 to 2,009 s each on 16 vCPUs (AMD EPYC, Intel Xeon).", "r²SCAN+rVV10 single point and bands in VASP, 2 runs (7 atoms): 225 to 295 s each on 32 vCPUs (AMD EPYC).", "r²SCAN+rVV10 single points in VASP, 2 runs (7 atoms): 642 to 903 s each on 16 vCPUs (AMD EPYC).", "rev-vdW-DF2 relaxation in VASP, 13 runs (3 to 7 atoms): 46 to 420 s each on 8 vCPUs (AMD EPYC, Intel Xeon).", "rev-vdW-DF2 relaxation in VASP, 5 runs (7 atoms): 234 to 624 s each on 16 vCPUs (AMD EPYC, Intel Xeon).", "rev-vdW-DF2 single point and bands in VASP, 2 runs (7 atoms): 147 to 163 s each on 16 vCPUs (AMD EPYC, Intel Xeon).", "rev-vdW-DF2 single point and bands with spin–orbit coupling in VASP, 2 runs (7 atoms): 602 to 670 s each on 32 vCPUs (AMD EPYC).", "rev-vdW-DF2 single points in VASP, 2 runs (7 atoms): 689 to 907 s each on 8 vCPUs (AMD EPYC).", "optB86b-vdW relaxation in VASP, 13 runs (3 to 7 atoms): 59 to 518 s each on 8 vCPUs (AMD EPYC, Intel Xeon).", "optB86b-vdW relaxation in VASP, 5 runs (7 atoms): 295 to 629 s each on 16 vCPUs (AMD EPYC, Intel Xeon).", "optB86b-vdW single point and bands in VASP, 2 runs (7 atoms): 122 to 164 s each on 16 vCPUs (AMD EPYC, Intel Xeon).", "optB86b-vdW single points in VASP, 2 runs (7 atoms): 563 to 1,688 s each on 8 vCPUs (AMD EPYC).", "LDA relaxation in VASP, 13 runs (3 to 7 atoms): 32 to 346 s each on 8 vCPUs (AMD EPYC, Intel Xeon).", "LDA relaxation in VASP, 5 runs (7 atoms): 403 to 804 s each on 16 vCPUs (AMD EPYC, Intel Xeon).", "LDA single point and bands in VASP, 2 runs (7 atoms): 173 to 279 s each on 16 vCPUs (AMD EPYC, Intel Xeon).", "LDA single points in VASP, 2 runs (7 atoms): 309 to 464 s each on 8 vCPUs (AMD EPYC, Intel Xeon).", "HSE06-D3(BJ) single point in VASP, 4 runs (7 atoms): 2,108 to 3,321 s each on 32 vCPUs (AMD EPYC, Intel Xeon).", "r²SCAN+rVV10 single points with spin in VASP, 2 runs (7 atoms): 447 to 759 s each on 16 vCPUs (AMD EPYC).", "r²SCAN+rVV10 single points of the layers, together and alone, in VASP, 2 runs (7 atoms): 355 to 410 s each on 16 vCPUs (AMD EPYC, Intel Xeon).", "r²SCAN+rVV10 relaxation in VASP (7 atoms): 711 s on 32 vCPUs (Intel Xeon)."]}